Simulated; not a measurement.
{"formula": "Sr5Ge2Sb", "space_group": "I4/mcm", "property": "relaxed structure and formation energy", "method": {"name": "r²SCAN", "program": "dft", "known_error": "On alloys and other crystals with few anions or none in our tests, it missed measured formation enthalpies by 0.05 eV per atom and volumes by 1.5% on average. Its competing phases and elements may have used any of our builds. Put on one zero, their energies agreed within 0.13 meV per atom in nine of ten, but about one magnetic run in fifty ended in another state."}, "notes": ["A learned potential took the relaxation's first steps, and DFT finished it. No distortion of lower symmetry was looked for, except any that an order of spins or orbitals brings, so the crystal may be unstable against one.", "The values with spin–orbit coupling rest on a further run, with no atom moved and the spins started along c. All the others leave it out.", "A label such as Sr1 counts that element's sites, in the structure's order.", "The formation energy is relative to fcc Sr (ferromagnetic in r²SCAN, unlike the real metal; the moments lower that metal by about 8 meV per Sr atom), diamond Ge and rhombohedral Sb.", "Our list of phases has no other structure of this formula, so none was compared.", "Its gap is called direct or indirect in the zone of the magnetic cell, which is twice as large as the crystal's primitive cell and folds its bands.", "r²SCAN can choose the wrong magnetic order, or give one to a crystal that really has none."], "values": {"formation_energy_eV_per_atom": -0.874, "energy_above_hull_meV_per_atom": 0, "cohesive_energy_eV_per_atom": 3.28, "band_gap_eV": 0.33, "gap_is_direct": false, "least_direct_gap_eV": 0.48, "density_g_per_cm3": 4.34, "volume_Å3_per_atom": 33.69, "magnetic_order": "antiferromagnetic", "kind_of_order_is_decided_in_this_method": true, "net_moment_μB_per_formula_unit": 0.0, "formation_energy_with_spin_orbit_eV_per_atom": -0.874, "band_gap_with_spin_orbit_eV": 0.33, "dimensions_of_bonding": 3, "is_polar": false, "nearest_neighbours_Å": {"Ge–Ge": 2.72, "Sr–Ge": 3.26, "Sr–Sb": 3.53}, "neighbours": {"Sr1": "4 Ge at 3.34 Å, 8 Sr at 3.78 Å and 2 Sb at 3.89 Å", "Sr2": "3 Ge (2 at 3.26 and 1 at 3.34 Å), 2 Sb at 3.53 Å and 4 Sr (2 at 3.78, 1 at 3.91 and 1 at 3.99 Å)", "Ge": "1 Ge at 2.72 Å and 8 Sr (4 at 3.26 and 4 at 3.34 Å)", "Sb": "10 Sr (8 at 3.53 and 2 at 3.89 Å)"}, "lowest_mixture_of_other_formulas": [{"formula": "Sr5GeSb2", "space_group": "Pnma", "share_of_atoms": 0.5, "formation_energy_eV_per_atom": -1.059, "structure_is_from": "Alexandria"}, {"formula": "Sr2Ge", "space_group": "Pnma", "share_of_atoms": 0.375, "formation_energy_eV_per_atom": -0.649, "structure_is_from": "the Materials Project"}, {"formula": "SrGe", "space_group": "Cmcm", "share_of_atoms": 0.125, "formation_energy_eV_per_atom": -0.721, "structure_is_from": "the Materials Project"}], "energy_above_that_mixture_meV_per_atom": -11}, "structure": {"cell": {"a": 8.32, "c": 15.572}, "sites": [["Sr", "4c", 0, 0, 0], ["Sr", "16l", 0.1697, 0.6697, 0.1401], ["Ge", "8h", 0.3844, 0.8844, 0], ["Sb", "4a", 0, 0, 0.25]], "relaxed_in": "r²SCAN", "before_relaxation": {"source": "a calculated one from the Alexandria database", "space_group": "I4/mcm", "cell": {"a": 8.357, "c": 15.626}, "sites": [["Sr", "4c", 0, 0, 0], ["Sr", "16l", 0.17, 0.67, 0.1403], ["Ge", "8h", 0.3835, 0.8835, 0], ["Sb", "4a", 0, 0, 0.25]]}}, "notes_on_the_results": {"notes": ["The hull is built from a list of measured and predicted phases of these elements, in the same method. Most of those were relaxed by a learned potential and then loosely by DFT, which in a few left the potential's cell as it was. Unlike the crystal, the competing phases and elements weren't searched for opposed orders of spins that no one atom holds, which could lower some of them.", "The relaxed crystal is itself among the listed phases, one from Alexandria.", "Each spin is spread over several atoms or lies between them. The spin density's absolute value adds up to 0.88 μB per formula unit, and the moments within atomic spheres, without their signs, to 0.18. The state that counts as parallel spins has a net moment of 0.99 μB per formula unit."]}, "run_times": {"relaxation_and_ground_state": ["The learned potential PET-MAD, first guess at the structure, which DFT may not use (16 atoms): 7 s on 4 vCPUs (AMD EPYC).", "r²SCAN single point, 6 runs (16 atoms): from 15 s (75 k-points, light settings) to 67 s (75 k-points, spin-polarised, light settings) on 4 vCPUs (AMD EPYC), summing to 3.4 min.", "r²SCAN single point, 5 runs (16 atoms): from 10 s (200 k-points) to 28 s (75 k-points, spin-polarised, light settings) on 16 vCPUs (AMD EPYC), summing to 1.8 min.", "r²SCAN relaxation, 2 runs (16 atoms, 75 k-points): 12 s (4 steps) and 19 s (spin-polarised, 5 steps) on 16 vCPUs (AMD EPYC).", "r²SCAN single point, 14 runs (spin-polarised): from 19 s (16 atoms, 4×4×4 k-mesh, light settings) to 6.5 min (32 atoms, 32 k-points, light settings) on 4 vCPUs (Intel Xeon), summing to 24 min.", "r²SCAN single point, 3 runs (32 atoms, 108 k-points, spin-polarised): 1.8 to 7.6 min each on 16 vCPUs (Intel Xeon), summing to 14 min.", "r²SCAN single point with band energies, 4 runs (32 atoms, spin-polarised): from 40 s (15 k-points, bands at 11 k-points) to 7.9 min (108 k-points, bands at 89 k-points) on 16 vCPUs (Intel Xeon), summing to 19 min.", "r²SCAN+SOC single point with band energies (32 atoms, 15 k-points, bands at 11 k-points): 19 min on 16 vCPUs (Intel Xeon).", "Together these used 16 vCPU-hours."]}}